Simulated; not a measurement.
{"formula": "LiCrGe2O6", "space_group": "P2_1/c", "property": "the elastic constants, and the bulk, shear and Young's moduli, in a hybrid", "method": {"name": "small strains in a hybrid, starting from the crystal as relaxed in r²SCANh", "program": "dft", "run_in": "r²SCANh", "as_run": ["The DFT code strained the relaxed crystal in r²SCANh. Its stresses aren't corrected for its coarse k-mesh, since we make no such correction for a magnetic insulator."], "in_general": "The crystal is strained slightly along each independent direction, in the hybrid that relaxed it and its own magnetic order. Each cell's atoms are relaxed on a coarse k-mesh, and r²SCAN's change of stress on a fine one corrects for that, except in a magnetic or correlated insulator, or where a strain nearly closes r²SCAN's gap. The moduli are Hill's means at 0 K. The DFT code relaxes the crystal and each strained cell's atoms, and gives the stresses. Our own scripts combine them and fit the constants."}, "notes": ["The DFT code strained the relaxed crystal in r²SCANh. Its stresses aren't corrected for its coarse k-mesh, since we make no such correction for a magnetic insulator."], "structure": {"cell": {"a": 9.499, "b": 8.715, "c": 5.333, "beta": 102.99}, "sites": [["Li", "4e", 0.2438, 0.0093, 0.4614], ["Cr", "4e", 0.2486, 0.6594, 0.4599], ["Ge", "4e", 0.0547, 0.1587, 0.8255], ["Ge", "4e", 0.4527, 0.1558, 0.2288], ["O", "4e", 0.1125, 0.1873, 0.1592], ["O", "4e", 0.1327, 0.5053, 0.2437], ["O", "4e", 0.1358, 0.6681, 0.74], ["O", "4e", 0.3577, 0.6672, 0.1828], ["O", "4e", 0.3824, 0.2077, 0.4946], ["O", "4e", 0.3848, 0.5251, 0.6697]], "relaxed_in": "r²SCANh", "starting_structure": "a measured one from the Crystallography Open Database"}, "values": {"bulk_modulus_in_GPa": 113, "shear_modulus_in_GPa": 66, "Young's_modulus_in_GPa": 167}, "notes_on_the_results": {"notes": ["Elastic constants in GPa (atoms relaxed under strains of about 1%, x along a and y in the plane of a and b): C₁₁ = 210, C₁₂ = 87.5, C₁₃ = 70.5, C₂₂ = 187, C₂₃ = 62.7, C₃₃ = 182, C₄₄ = 66.5, C₅₅ = 74.4, C₆₆ = 76.0, C₁₅ = 6.9, C₂₅ = 1.4, C₃₅ = −11.2, C₄₆ = 2.2.", "A polycrystal, by Hill's mean: bulk modulus 113 GPa, shear modulus 66.5 GPa, Young's modulus 167 GPa, Poisson's ratio 0.25."]}, "run_times": {"this_calculation": ["r²SCANh relaxation in a fixed cell for the elastic constants, 6 runs (40 atoms, 16 k-points, spin-polarised): from 2.0 min (5 steps) to 5.8 min (3 steps) on 16 vCPUs (Intel Xeon), summing to 20 min.", "r²SCANh relaxation in a fixed cell for the elastic constants, 3 runs (40 atoms, 16 k-points, spin-polarised): from 62 s (5 steps) to 90 s (6 steps) on 32 vCPUs (AMD EPYC), summing to 3.6 min.", "Together these used 7.4 vCPU-hours."]}}